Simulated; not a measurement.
{"step": "SiF* + H* → HF* + Si*", "face": "C54-TiSi₂(111)", "about": "Part of a network of reactions for the thermal atomic layer deposition of TiSi2 on itself. The slab was cut from the crystal at rev-vdW-DF2's lattice (a = 4.805, b = 8.267, c = 8.541 Å), and is 6.9 Å thick, with its lowest 42% of atoms held and Si outermost. In rev-vdW-DF2 it had the lowest surface energy of 26 endings of 9 low-index faces that aren't polar, each in its smallest cell, at chemical potentials midway between those of the film's equilibria with its two neighbouring solids. In rev-vdW-DF2's tests of this slab with Cl, CO and an adatom, a finer k-mesh than the energies' moved an energy of adsorption by up to 0.01 eV (1.1%), a wider cell (where the site was the same) by 0.006 eV (0.5%), and more held layers by 0.04 eV (3.5%), where the percentages are of those energies' mean size. The film is taken to be this form of the crystal, though it may grow in another, or be amorphous.", "method": "Plane-wave PAW DFT in our DFT code. rev-vdW-DF2 made the structures and vibrations, from starts that learned potentials proposed, and r²SCAN+rVV10, optB88-vdW and RPBE are single points on those structures. optB88-vdW is close kin to rev-vdW-DF2, so their agreement shows little, and RPBE has no dispersion, so it binds large fragments too weakly. A star marks what is adsorbed. Each fragment is alone in its cell on a clean face, where a film that grows is crowded and rough. Energies are electronic, with no zero-point energy unless they say so. The slab is Ti24Si48, with its lowest 30 atoms held, in a cell of 1.36 nm² by 22.5 Å, with a dipole correction. Its k-mesh is 2×2 shifted for structures and 3×3 for energies, which are extrapolated from a Gaussian smearing of 0.2 eV. Each energy had a search for lower electronic states. rev-vdW-DF2's also tested for a magnet, and the other methods have spin only where it found one. Wavenumbers are with the slab held still, so by the reduced mass the stretch of a bond to one of its atoms is too low, by up to about half where that atom is much the lighter. Reactants and products are each at their lowest found, and apart, from runs that aren't among those timed here. Atoms count as bonded within 1.22 times the sum of their covalent radii plus 0.1 Å, and hollows of different stacking aren't told apart.", "search": "The learned potential PET-MAD began 18 scans and 40 guesses with the bonds half made, and refined the lowest, which it also tried at 24 other places. Another learned potential climbed from 32 copies of the lowest tops. DFT tried 4 of the lowest paths, and a lower one may exist. Moves between sites and conformers are taken to be faster than the step. One calculator jumped between all these structures, which is the likely cause of any warning on its trajectory's energy.", "known_errors": ["Against 15 barriers of small molecules on Ru, Rh, Ir and NiAl, derived from measurements (three are those of functionals that match molecular beams, one of them RPBE), the mean absolute error was 0.41 eV (46% of the mean size) in rev-vdW-DF2, 0.50 (55%) in r²SCAN+rVV10, 0.35 (39%) in optB88-vdW and 0.16 (18%) in RPBE. On average rev-vdW-DF2 put the 7 from the gas 0.56 eV (77%) too low, the 5 splittings on the surface 0.29 eV (31%) too low and the 3 recombinations 0.28 eV (22%) too high. In rev-vdW-DF2, 29 differences between them of over 0.2 eV (0.87 on average) were 58% off, and 86% had the right sign. So rev-vdW-DF2 missed our pass mark (0.2 eV and 25%, with differences under 50% off and 85% right in sign). RPBE met it. Trends between faces are barely tested. No measured case had a halogen, a precursor or a large ligand, or was on Mo or a silicide.", "A random 162 steps were searched again on PET-MAD alone, about three times as hard and from another seed. In rev-vdW-DF2 its top was over 0.1 eV lower (about 14% of a typical barrier) in 24, and that much higher in 11. Only 10 of the lower ones were converged saddles that lead to the products, and those were at most 0.5 eV lower.", "As a test of the program alone, VASP made r²SCAN+rVV10 single points on the same structures for 1099 steps of smaller fragments without spin. Its barriers differed from our DFT code's by a mean 0.004 eV (0.6% of their mean size), and by at most 0.03."], "outcome": "The top is a saddle that was converged on DFT's forces, with a negative curvature along its mode. DFT relaxations from its two sides gave the structures before and after it. Those could stop at 0.05 eV/Å, so either may be a shelf and no true minimum.", "top_above_the_reactants_eV": {"rev-vdW-DF2": 1.75, "r²SCAN+rVV10": 1.94, "optB88-vdW": 1.72, "RPBE": 1.63, "range": "0.31 eV, 18% of their mean size (0.22 eV without RPBE)"}, "reaction_energy_eV": {"rev-vdW-DF2": 1.3, "r²SCAN+rVV10": 1.35, "optB88-vdW": 1.27, "RPBE": 1.02, "range": "0.33 eV, 27% of their mean size (0.08 eV without RPBE)", "signs": "agree"}, "rates": {"about": "By transition-state theory, at kT/h over the highest in free energy of the top and the two sides, with no tunnelling, diffusion or count of equivalent paths. Where two fragments meet, a constant is per site, and is to be multiplied by both coverages. The adsorbate's atoms vibrate harmonically on a rigid slab, with imaginary modes and those under 50 cm⁻¹ raised to that, which understates the entropy of what is loosely bound.", "°C": [200, 300, 400], "forward": {"rev-vdW-DF2_zero_point_change_to_the_top_eV": -0.09, "rev-vdW-DF2_prefactor_over_the_top_at_300_°C_per_s": "1.3e+13", "log10_rate_constant_per_s": {"rev-vdW-DF2": [-4.7, -1.5, 0.7], "r²SCAN+rVV10": [-6.6, -3.1, -0.7], "optB88-vdW": [-4.3, -1.2, 1.0], "RPBE": [-3.3, -0.4, 1.7], "range": [3.3, 2.7, 2.4], "range_without_RPBE": [2.3, 1.9, 1.7]}}, "backward": {"rev-vdW-DF2_zero_point_change_to_the_top_eV": -0.12, "rev-vdW-DF2_prefactor_over_the_top_at_300_°C_per_s": "3.2e+11", "log10_rate_constant_per_s": {"rev-vdW-DF2": [8.0, 8.6, 9.0], "r²SCAN+rVV10": [6.5, 7.4, 8.0], "optB88-vdW": [8.0, 8.6, 9.0], "RPBE": [6.4, 7.3, 7.9], "range": [1.6, 1.3, 1.1], "range_without_RPBE": [1.5, 1.2, 1.0]}}}, "in_rev-vdW-DF2": {"apart": {"SiF*": "Si to 3 Si and 2 Ti", "H*": "H to 1 Si and 1 Ti", "HF*": "no bond to the slab", "Si*": "Si to 3 Si and 2 Ti"}, "along_the_path": {"before": {"eV_against_the_top_on_the_structures_mesh": -1.46, "parting_F1–Si2_Å": 1.63, "forming_F1–H3_Å": 2.93, "bonded": "Si to 3 Si and 1 Ti; H to 1 Si and 1 Ti"}, "top": {"eV_against_the_top_on_the_structures_mesh": 0.0, "parting_F1–Si2_Å": 2.01, "forming_F1–H3_Å": 1.14, "bonded": "Si to 2 Si and 1 Ti"}, "after": {"eV_against_the_top_on_the_structures_mesh": -0.45, "parting_F1–Si2_Å": 4.27, "forming_F1–H3_Å": 0.95, "bonded": "Si to 3 Si and 2 Ti"}}, "at_the_top": {"bonds_to_the_slab_Å": {"Si2–Si(s)": [2.39, 2.4], "Si2–Ti(s)": [2.85]}, "own_bonds_Å": {"F1–Si2": 2.01, "F1–H3": 1.14}, "bader_charge_e": -0.08, "bader_charges_e": {"F1": -0.76, "Si2": 0.32, "H3": 0.36}, "work_function_eV": {"clean": 4.68, "with_it": 4.83}, "d_band_centre_of_the_bonded_atoms_when_clean_eV": 1.13, "largest_move_of_a_slab_atom_Å": 0.23, "wavenumbers_cm-1": "653i 82 121 216 245 285 631 741 873", "structure_Å": "F1 0.00 0.00 2.16; Si2 1.76 0.33 1.24; H3 -0.65 -0.36 1.29; Ti(s) -0.01 0.35 -0.98; Si(s) 1.83 -1.27 -0.54; Si(s) 1.33 2.43 0.18"}}, "notes_on_the_results": {"doubts": ["Si* moves an atom of the slab by 0.77 Å, so it doesn't simply lie on the face as that was cut."]}, "run_times": ["a search for a fragment's poses with the learned potential PET-MAD (74 atoms): 121 s on 16 vCPUs (AMD EPYC).", "a search for a step's saddles with the learned potential PET-MAD (75 atoms): 1,712 s on 16 vCPUs (AMD EPYC).", "rev-vdW-DF2 search for a saddle and its ends in our DFT code, with the learned potential PET-MAD choosing the steps, 2 runs (75 atoms): 560 to 983 s each on 16 vCPUs (AMD EPYC).", "rev-vdW-DF2 relaxation of a slab in our DFT code (72 atoms): 25 s on 16 vCPUs (AMD EPYC).", "rev-vdW-DF2 single point on a slab in our DFT code, with a search for lower electronic states, 3 runs (72 to 75 atoms): 15 to 185 s each on 16 vCPUs (AMD EPYC).", "r²SCAN+rVV10 single point on a slab in our DFT code, with a search for lower electronic states, 2 runs (72 to 75 atoms): 68 to 120 s each on 16 vCPUs (AMD EPYC).", "optB88-vdW single point on a slab in our DFT code, with a search for lower electronic states, 2 runs (72 to 75 atoms): 23 to 38 s each on 16 vCPUs (AMD EPYC).", "RPBE single point on a slab in our DFT code, with a search for lower electronic states, 2 runs (72 to 75 atoms): 31 to 34 s each on 16 vCPUs (AMD EPYC).", "searches for saddles and their ends with a learned potential, and not DFT (75 atoms): 26 s on one shared H100.", "rev-vdW-DF2 force constants of an adsorbate by finite differences in our DFT code (75 atoms): 209 s on 16 vCPUs (AMD EPYC)."]}